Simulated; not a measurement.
{"formula": "BaSr3Mg4", "space_group": "P4/mmm", "property": "electric field gradients and quadrupole couplings", "method": {"name": "r²SCAN", "program": "dft", "known_error": "In our tests on 74 crystals, 83 quadrupole couplings of various elements lay typically 10% from the measured ones, and within 25% four times in five, though small ones can be far off."}, "notes": ["The gradients are for atoms at rest. Vzz is the tensor's principal value of largest size. A coupling is the size of eQVzz/h, for the isotope's tabulated quadrupole moment Q (Stone, IAEA, INDC(NDS)-0833, 2021). A site's number counts its element's sites in the structure's order."], "caution": "Some of these results are doubtful; see the notes after them.", "structure": {"cell": {"a": 4.234, "c": 17.018}, "sites": [["Ba", "1a", 0, 0, 0], ["Sr", "1b", 0, 0, 0.5], ["Sr", "2g", 0, 0, 0.2563], ["Mg", "2h", 0.5, 0.5, 0.1364], ["Mg", "2h", 0.5, 0.5, 0.3784]], "relaxed_in": "r²SCAN", "starting_structure": "a calculated one from the Alexandria database"}, "values": {"sites": {"Ba": {"Vzz_1e21_V_per_m2": -3.42, "asymmetry": 0.0, "isotope": "137Ba", "quadrupole_coupling_size_MHz": 19.5, "highest_NQR_line_MHz": 9.77}, "Sr1": {"Vzz_1e21_V_per_m2": 0.72, "asymmetry": 0.0, "isotope": "87Sr", "quadrupole_coupling_size_MHz": 5.34, "highest_NQR_line_MHz": 0.89}, "Sr2": {"Vzz_1e21_V_per_m2": 0.4, "asymmetry": 0.0, "isotope": "87Sr", "quadrupole_coupling_size_MHz": 2.91, "highest_NQR_line_MHz": 0.486}, "Mg1": {"Vzz_1e21_V_per_m2": -0.01}, "Mg2": {"Vzz_1e21_V_per_m2": -0.02}}}, "ground_state": {"method": "r²SCAN", "program": "dft", "energy_above_hull_meV_per_atom": 41, "magnetic_order": "none"}, "notes_on_the_results": {"notes": ["At Mg1, a coarser mesh of k-points changes the gradient by 159%.", "At Ba, Sr1 and Sr2, a coarser mesh of k-points may change the gradient by up to a quarter, or by 0.04 × 10²¹ V/m² where it is small.", "At Mg1 the asymmetry comes out as 0.00, with Vzz along c, and 25Mg's coupling and highest NQR line as 0.03 and 0.009 MHz. Only Vzz is given as a value, and it shows only that the gradient is near zero, since in a metal so small a one may be mostly the k-mesh's noise.", "At Mg2 the asymmetry comes out as 0.00, with Vzz along c, and 25Mg's coupling and highest NQR line as 0.107 and 0.032 MHz. Only Vzz is given as a value, and it shows only that the gradient is near zero, since in a metal so small a one may be mostly the k-mesh's noise."]}, "run_times": {"this_property": ["r²SCAN single point with electric field gradients (8 atoms, 1,350 k-points): 14 s on 16 vCPUs (AMD EPYC).", "r²SCAN single point with electric field gradients (8 atoms, 676 k-points): 14 s on 4 vCPUs (AMD EPYC).", "Together these used 4.7 vCPU-minutes."]}}